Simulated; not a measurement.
{"formula": "HfNiGa2", "space_group": "Cmcm", "property": "optical response and colour of a metal", "method": {"name": "r²SCAN", "program": "dft", "known_error": "In our tests on 21 metals, its reflectance near 633 nm missed the measured one by 4 percentage points in the median, but by 19 to 28 in copper, TiN and AuAl₂, and in an earlier test by 38 in VN."}, "notes": ["The spectrum is that of independent particles, without local fields or spin–orbit coupling. The free electrons' damping isn't calculated, but taken as 0.1 eV. The transitions between bands are smeared by 0.1 eV, and their lifetimes, which would smooth peaks and dips, are left out.", "A reflectance is a flat surface's at normal incidence, and the colour is that of its mirror reflection in daylight. They and ε are means over polarisations. The film is free-standing and has that mean ε, and the sunlight is AM1.5G. The sphere is far smaller than the wavelength, and a value for a range is a mean over photon energy.", "The lowest plasmon is taken as the first energy at which ε₁ rises through zero with an ε₂ under 2, or under 5 if that zero is sharp. The strongest peak of energy loss can lie far higher. Over 8 eV ε₁ often grazes zero, so the plasmon can be many eV wide, and another zero could have counted. Its energy hasn't been tested against measurement."], "structure": {"cell": {"a": 4.03, "b": 9.481, "c": 6.275}, "sites": [["Hf", "4c", 0, 0.0755, 0.25], ["Ni", "4c", 0, 0.7925, 0.25], ["Ga", "8f", 0, 0.3672, 0.0499]], "relaxed_in": "r²SCAN", "starting_structure": "a calculated one from the Alexandria database"}, "values": {"unscreened_plasma_energy_of_free_electrons_eV": 3.77, "least_unscreened_plasma_energy_over_polarisations_eV": 3.19, "polarisation_of_plasmon_and_onset": "along b", "lowest_plasmon_eV": 16.04, "interband_onset_eV": null, "reflectance_percent": {"450 nm": 46, "550 nm": 47, "633 nm": 55, "650 nm": 55}, "permittivity_at_633_nm": {"ε1": 0.99, "ε2": 22}, "interband_ε2": {"0.5 eV": 21, "0.75 eV": 22, "1 eV": 23, "1.25 eV": 28, "1.5 eV": 31, "2 eV": 21, "3 eV": 15, "5 eV": 13}, "colour_CIELAB": {"L*": 76, "a*": 3, "b*": 2, "C*": 4}, "sunlight_absorbed_by_an_opaque_piece_percent": 47, "daylight_through_a_10_nm_film_percent": 24, "width_of_hyperbolic_range_eV": 0.0, "absorption_of_a_small_sphere_in_water_um2_per_um3": {"400 to 700 nm": 13, "700 to 1350 nm": 4.1}, "mean_interband_ε2_from_800_to_2500_nm": 25}, "ground_state": {"method": "r²SCAN", "program": "dft", "energy_above_hull_meV_per_atom": 0, "magnetic_order": "none"}, "notes_on_the_results": {"notes": ["The free electrons' plasma energy is 3.77 eV (3.8 along a, 4.3 along b and 3.2 along c). The plasmon is given for light polarised along b, where the crystal conducts best. That polarisation's ε₁ first rises through zero at 0.80 eV, but with an ε₂ of 24 that is too damped to count as a plasmon. The lowest zero that is sharp, or has little loss, is the plasmon at 16.04 eV.", "Up to 8 eV, the mean ε₂ of the transitions between bands has a local peak of 31 at 1.4 eV. For light polarised along b, the ε₂ of the transitions between bands is already over 1 at 0.3 eV, the lowest energy that is looked at, so no onset is given. A clear window, in which it stays under 1 just above the plasmon, is looked for only where the plasmon lies under 5 eV.", "At 633 nm, by axis, ε is −2.1 + 21i along a, 2.7 + 21i along b and 2.3 + 24i along c. Depending on the polarisation, it reflects 56% along a, 53% along b and 55% along c, a contrast of 4 points by the unrounded values.", "The absorption of a small sphere of it in water has no strong, clear peak between 0.5 and 5 eV, but rises to 39 μm² per μm³ by 5 eV. The sphere's plasmon needs ε₁ near −3.5 and a small ε₂.", "From 3.27 eV to 5.17 eV, ε₁ is negative for one polarisation and positive for another, and that is the widest of several such stretches. But to count as hyperbolic it has to be larger in size than ε₂ in both, and no such range is 0.05 eV wide. Within that stretch it comes nearest at 4.00 eV, where ε is 5.9 + 15i along a, −2.4 + 14i along b and −0.68 + 13i along c."]}, "run_times": {"this_property": ["r²SCAN single point with independent-particle optics (8 atoms, 540 k-points, 270-point k-mesh for the optics, 129 bands, k·p interpolation between the k-points): 1.9 min on 4 vCPUs (AMD EPYC)."]}}